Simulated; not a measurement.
{"formula": "TeO3", "space_group": "R-3c", "property": "point defect", "of": {"defect": "Ni on Te's site"}, "method": {"name": "DD-RSH-CAM supercell at one k-point, with the atoms held where r²SCAN left them after a search in PBEsol, and corrected for its size", "program": "VASP 6.6.1, with our DFT code for the band gap and the permittivities, and pydefect 0.10.1 for the correction", "known_error": "Only four levels of V to Ni in semiconductors were checked, which were 0.5 eV from measured ones on average and up to 1.2."}, "notes": ["Charges from +4 to −4 were calculated, in a supercell of 64 atoms whose images lie 9.9 Å apart. There, at one mean-value k-point, away from Γ, VASP relaxed 38 defect structures with PBEsol, and then, with r²SCAN, the best at each charge that the defect held. A relaxation stops, often at its first step in the second functional, once it is predicted to gain under 4 meV more in the first or 8 meV in the second, and that gain is counted. One that runs out of steps may have up to 50 meV left. The size correction (after Kumagai and Oba) uses a static permittivity of 11.6 to 14.7 by axis.", "Where Ni has a partly filled d or f shell, its levels are less sure, since its structures and spins are r²SCAN's, and a hybrid too can misplace such a shell.", "Only the nearest neighbours are listed, so longer bonds may be left out.", "In our tests on nine oxides of Zn, Cd or main-group metals, DD-RSH-CAM's gap was always wider than the measured one, by 0.7 eV on average. So this gap may be too wide, and levels may lie nearer one edge or both than is given.", "The remaining notes are on the crystal's structure and ground state.", "The gap in r²SCAN is typically 20 to 30% too narrow, by our tests."], "caution": "Some of these results are doubtful; see the notes after them.", "structure": {"cell": {"a": 4.945, "c": 13.079}, "sites": [["Te", "6b", 0, 0, 0], ["O", "18e", 0.3644, 0, 0.25]], "relaxed_in": "r²SCAN", "starting_structure": "a measured one from the Crystallography Open Database"}, "values": {"host_band_gap_eV": 4.06, "stable_charges": null, "transition_levels": [{"charges": "+3/+2", "above_valence_band_eV": 1.11, "below_conduction_band_eV": 2.96}, {"charges": "+2/-1", "above_valence_band_eV": 2.5, "below_conduction_band_eV": 1.57}, {"charges": "-1/-3", "above_valence_band_eV": null, "below_conduction_band_eV": null}, {"charges": "-3/-4", "above_valence_band_eV": 3.71, "below_conduction_band_eV": 0.35}]}, "ground_state": {"method": "r²SCAN", "program": "our DFT code", "energy_above_hull_meV_per_atom": 0, "magnetic_order": "none"}, "notes_on_the_results": {"notes": ["VASP then ran DD-RSH-CAM on ten of the defect's structures and on the perfect cell, with the atoms held. Those are the states that were stable in r²SCAN or might become so, and the hybrid hasn't tested any other charge. The valence-band top is the perfect cell's highest level, moved by r²SCAN's step from its k-point to the true top, and the gap of 4.1 eV is DD-RSH-CAM's by our DFT code. These values leave out spin–orbit coupling, which hardly changes the ground state's gap. DD-RSH-CAM's share of exact exchange falls from 100% at short range to 22% at long range, which is the inverse of the crystal's electronic permittivity, and is half way between at 0.3 Å.", "At a charge of −2 it was run only without spin, between two states that have spin. So a lower state there may have been missed, and the level that skips it isn't settled.", "As the Fermi level rises through the gap, the defect's charge seems to go from +3 to +2, then −1, then −3, then −4. (+3/+2) lies 1.11 eV above the valence-band top and 2.96 eV below the conduction-band bottom. (+2/−1) lies 2.50 eV above the valence-band top and 1.57 eV below the conduction-band bottom. It takes more than one electron at once (negative U), and there the charge +1 lies 0.15 eV higher and 0 lies 0.12 eV higher. (−1/−3) isn't settled, and came out 2.93 eV above the valence-band top and 1.14 eV below the conduction-band bottom. It takes more than one electron at once (negative U), and there the charge −2 lies 0.60 eV higher. (−3/−4) lies 3.71 eV above the valence-band top and 0.35 eV below the conduction-band bottom.", "Counting from the valence-band top, the study from r²SCAN's energies, in HSE06's gap of 2.9 eV, has (+3/+1) at 1.09 eV; (+1/0) at 1.17 eV; (0/−1) at 1.49 eV; (−1/−2) at 1.77 eV. That puts (+3/+1) 1.84 eV, (+1/0) 1.76 eV, (0/−1) 1.44 eV and (−1/−2) 1.16 eV below HSE06's conduction-band bottom.", "At a charge of −4, with two unpaired electrons and 91% of the atoms' spin on one Ni, it has 6 O at 1.98 Å, where Te had 6 O at 1.92 Å. At a charge of −3, with one unpaired electron and 70% of the atoms' spin on one Ni, it has 6 O at 1.88 to 1.97 Å, where Te had 6 O at 1.92 Å. At a charge of −1, with one unpaired electron and 75% of the atoms' spin on one Ni and two O, it has 6 O at 1.84 to 1.90 Å, where Te had 6 O at 1.92 Å. At a charge of +2, with four unpaired electrons and 93% of the atoms' spin on one Ni and six O, it has 6 O at 1.86 Å, where Te had 6 O at 1.92 Å. At a charge of +3, with three unpaired electrons and 69% of the atoms' spin on one Ni and three O, it has 6 O at 1.77 to 1.91 Å, where Te had 6 O at 1.92 Å, and lies 0.4 Å off the site, and one O atom has moved 0.9 Å off its site.", "At a charge of +3, DD-RSH-CAM leaves a force of 4.1 eV/Å, net of any in the perfect cell, on an atom, so that state might gain up to some tenths of an eV by relaxing."]}, "run_times": {"this_property": ["Our DFT code, r²SCAN DFPT permittivity and Born charges with their ground state (8 atoms, 196 k-points, 196-point k-mesh for the density and further k-points of its own for the field's response): 12 s on 16 vCPUs (AMD EPYC).", "Our DFT code, RPA@r²SCAN dielectric matrix at one q-point with its ground state (8 atoms, 9 k-points, 829 empty bands, 150 eV screening cutoff): 11 s on 4 vCPUs (AMD EPYC).", "Our DFT code, DD-RSH-CAM single point (8 atoms, 100 k-points): 12 s on 16 vCPUs (AMD EPYC).", "Our DFT code, DD-RSH-CAM's screened stand-in single point with band energies (8 atoms, 100 k-points, bands at 2 k-points): 20 s on 16 vCPUs (AMD EPYC).", "Our DFT code, r²SCAN single point (8 atoms, 100 k-points): 5 s on 4 vCPUs (AMD EPYC).", "Our DFT code, HSE06 single point with band energies (8 atoms, 100 k-points, bands at 2 k-points): 22 s on 16 vCPUs (AMD EPYC).", "Our DFT code, r²SCAN single point with band energies (8 atoms, 6×6×6 k-mesh, bands at 4 k-points): 5 s on 4 vCPUs (AMD EPYC).", "Our DFT code, r²SCAN DFPT Γ-point phonons, permittivity and Born charges with their ground state (8 atoms, 196 k-points, 196-point k-mesh for the density and further k-points of its own for the field's response): 22 s on 16 vCPUs (AMD EPYC).", "pydefect, finite-size charge corrections, 65 runs: 2 to 3 s each on 4 vCPUs, summing to 2.4 min.", "Its runs, timed or not, include those on the perfect crystal, and the semilocal search for the defect's structures."]}}